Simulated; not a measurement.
{"formula": "C14H16CoO9", "space_group": "P-1", "property": "Bader charges", "method": {"name": "r²SCAN+rVV10, with Bader's analysis of the density", "program": "our DFT code", "known_error": "In our tests on over 100 crystals, our DFT code's and VASP's mean charges of an element differed by 0.01 e in the median, and by about 0.3 e at most, in perchlorates, where our DFT code's match a calculation with all the electrons."}, "notes": ["Sites are numbered by element in the order of the structure's list, and are given only where an element's atoms differ by 0.05 e or more.", "A Bader charge is not an oxidation state: in a salt it's usually smaller, and in an alloy it also counts how the atoms share the space.", "Our own script averages the atoms' charges, and gives any maximum of the density on a bond between two like atoms of a non-metal or metalloid to those atoms.", "The remaining notes are on the crystal's structure and ground state.", "Without a U, the gap in r²SCAN+rVV10 of a compound with moments on an open d shell can be several times too narrow.", "r²SCAN+rVV10 can choose the wrong magnetic order, or give one to a crystal that really has none."], "values": {"mean_charges_e": {"Co": 1.46, "H": 0.28, "C": 0.38, "O": -1.24}, "charges_of_unlike_sites_e": {"H1": 0.07, "H2": 0.63, "H3": 0.09, "H4": 0.04, "H5": 0.03, "H6": 0.65, "H7": 0.63, "H8": 0.64, "H9": 0.1, "H10": 0.04, "H11": 0.07, "H12": 0.04, "H13": 0.64, "H14": 0.08, "H15": 0.07, "H16": 0.64, "C1": 0.47, "C2": 0.5, "C3": -0.02, "C4": -0.01, "C5": -0.03, "C6": 1.75, "C7": -0.03, "C8": 0.49, "C9": 0.0, "C10": -0.01, "C11": -0.01, "C12": 0.46, "C13": -0.03, "C14": 1.74, "O1": -1.17, "O2": -1.24, "O3": -1.26, "O4": -1.25, "O5": -1.26, "O6": -1.27, "O7": -1.28, "O8": -1.17, "O9": -1.28}, "mean_basin_volumes_Å3": {"Co": 9.3, "H": 4.5, "C": 8.9, "O": 14.8}}, "structure": {"cell": {"a": 4.647, "b": 5.56, "c": 26.436, "alpha": 89.32, "beta": 90.49, "gamma": 85.87}, "sites": [["Co", "1a", 0, 0, 0], ["Co", "1f", 0.5, 0, 0.5], ["H", "2i", 0.049, 0.5333, 0.6384], ["H", "2i", 0.0461, 0.2955, 0.5056], ["H", "2i", 0.0502, 0.8673, 0.875], ["H", "2i", 0.0641, 0.4157, 0.2764], ["H", "2i", 0.0588, 0.1761, 0.8064], ["H", "2i", 0.0689, 0.9391, 0.4331], ["H", "2i", 0.1808, 0.5402, 0.9644], ["H", "2i", 0.2782, 0.379, 0.4652], ["H", "2i", 0.2006, 0.6351, 0.0967], ["H", "2i", 0.2497, 0.5464, 0.1952], ["H", "2i", 0.3088, 0.6801, 0.6747], ["H", "2i", 0.2722, 0.3231, 0.7279], ["H", "2i", 0.3148, 0.7213, 0.4288], ["H", "2i", 0.385, 0.737, 0.3426], ["H", "2i", 0.3765, 0.8104, 0.1419], ["H", "2i", 0.4114, 0.7311, 0.9686], ["C", "2i", 0.1656, 0.6976, 0.6416], ["C", "2i", 0.2051, 0.0818, 0.3138], ["C", "2i", 0.2024, 0.8484, 0.8442], ["C", "2i", 0.2075, 0.2538, 0.2759], ["C", "2i", 0.2079, 0.0168, 0.8062], ["C", "2i", 0.3486, 0.721, 0.5949], ["C", "2i", 0.3927, 0.8703, 0.3124], ["C", "2i", 0.4023, 0.6441, 0.8439], ["C", "2i", 0.4, 0.2208, 0.235], ["C", "2i", 0.4032, 0.3908, 0.1948], ["C", "2i", 0.4059, 0.9893, 0.766], ["C", "2i", 0.4084, 0.7007, 0.108], ["C", "2i", 0.4175, 0.1619, 0.7266], ["C", "2i", 0.485, 0.1353, 0.9329], ["O", "2i", 0.0304, 0.0966, 0.3547], ["O", "2i", 0.2339, 0.6784, 0.9837], ["O", "2i", 0.2348, 0.1849, 0.9495], ["O", "2i", 0.2495, 0.3187, 0.5001], ["O", "2i", 0.2183, 0.8375, 0.4515], ["O", "2i", 0.2695, 0.8834, 0.5628], ["O", "2i", 0.3475, 0.0439, 0.0535], ["O", "2i", 0.379, 0.492, 0.884], ["O", "2i", 0.4336, 0.4247, 0.4083]], "relaxed_in": "r²SCAN+rVV10", "starting_structure": "a measured one from the Crystallography Open Database"}, "ground_state": {"method": "r²SCAN+rVV10", "program": "our DFT code", "energy_above_hull_meV_per_atom": 166, "magnetic_order": "antiferromagnetic", "kind_of_order_is_decided_in_this_method": false}, "notes_on_the_results": {"notes": ["The remaining notes are on the crystal's structure and ground state.", "Its volume ends 5% smaller than in the measured structure from which it began. The calculation leaves out thermal and zero-point expansion."]}, "run_times": {"this_property": ["Our DFT code, r²SCAN+rVV10 single point with Bader charges (160 atoms, 48 k-points, spin-polarised): 48 min on 16 vCPUs (AMD EPYC)."]}}